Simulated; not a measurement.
{"series": "The residual resistivity of metals with Rh on sites of the host, about 3 for each 100 of all the crystal's sites", "what_changes": "the host", "about": "These values are gathered from the members' own records, and the series may have further members that aren't given here. A pair of members is compared in the methods that have both. The methods disagree on it if two put it in opposite orders, each by more than any stated margin, and it's otherwise too close to tell if one is within that margin. Signs are counted likewise. A percentage is null where the mean size is within the margin. Agreement between methods doesn't show that they're right.", "quantities": [{"quantity": "the residual resistivity, in µΩ·cm", "methods_and_checks": ["The Kubo–Greenwood formula on plane-wave DFT in VASP, with our own extrapolation from an added scattering rate η to none, in three random supercells of about 200 sites, with their atoms at rest after relaxations by a learned potential and then PBEsol. The cells' scatter leaves a value unsure by several per cent or more, in all the methods alike, so close members' order is unsure. We didn't calculate whether a crystal would hold so much disorder. We compared about 680 of our results with about 3 defects for each 100 sites, in PBEsol, with the dilute limit by another method and program, which they needn't match exactly. In hosts with ample carriers, about 530 defects with no spin gave a median of 0.99 times that limit, with four fifths between 0.78 and 1.22 times, and all between 0.3 and 2.5. Another 70 weak scatterers, whose limit is under 5 µΩ·cm, gave 0.8 to 2.3 times, and 34 that were run with spin 0.2 to 1.9. In semimetals and other hosts with few carriers, 46 gave 0.1 to 3.3 times. That leaves out the cases that we call unresolved and ten whose guests lay in another place, and no larger amount was compared. The functionals share these errors, so their spread is no bound on them. This method narrowly passed its lab check on crystals. r²SCAN (or PBEsol, for three with moments) was off by a factor of 1.32 on average, where our limit for passing is 1.35, against the measured residual resistivities of 21 crystals with 2 to 26% of vacancies or solutes. It gave 0.6 to 1.3 times the measured value, but 3.5 times for one nitride whose perfect crystal is unstable. It put in the right order all ten pairs that differ only in amount, and whose measured values differ by over 20%. None had interstitials or exchanged atoms, and none was of NiAl, TiN, Ru, Mo, Rh or Ir."], "members": [{"member": "Cu (fcc), with 2.9 for each 100 of all its sites", "r²SCAN": 9.4, "PBEsol": 9.6, "LDA": 9.7}, {"member": "Al (fcc), with 2.9 for each 100 of all its sites", "r²SCAN": 9.9, "PBEsol": 9.6, "LDA": 9.4}, {"member": "Mo (bcc), with 3.0 for each 100 of all its sites", "r²SCAN": 15.3, "PBEsol": 15.5, "LDA": 15.6}, {"member": "Ta (bcc), with 3.0 for each 100 of all its sites", "r²SCAN": 6.8, "PBEsol": 7.2, "LDA": 7.4}, {"member": "W (bcc), with 3.0 for each 100 of all its sites", "r²SCAN": 19.8, "PBEsol": 18.7, "LDA": 17.6}], "agreement": {"margin": 2.0, "all methods": {"on_each_member's_sign": {"agree": 5, "disagree": 0}, "on_each_pair's_order": {"agree": 7, "disagree": 0, "too_close_to_tell": 3}}, "PBEsol against r²SCAN": {"on_each_member's_sign": {"agree": 5, "disagree": 0}, "on_each_pair's_order": {"agree": 9, "disagree": 0, "too_close_to_tell": 1}, "mean_difference": -0.12, "mean_absolute_difference_as_percent_of_the_mean_size": 3.6, "mean_absolute_difference_in_changes_between_members_as_percent_of_their_mean_size": 11.0}, "LDA against r²SCAN": {"on_each_member's_sign": {"agree": 5, "disagree": 0}, "on_each_pair's_order": {"agree": 7, "disagree": 0, "too_close_to_tell": 3}, "mean_difference": -0.3, "mean_absolute_difference_as_percent_of_the_mean_size": 6.4, "mean_absolute_difference_in_changes_between_members_as_percent_of_their_mean_size": 20.1}}}]}